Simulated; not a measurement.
{"formula": "MgCdZn2Se4", "space_group": "I-42m", "property": "Seebeck coefficient against doping and temperature", "of": {"carriers": "electrons"}, "method": {"name": "Boltzmann equation at a constant relaxation time, on r²SCAN's bands with spin–orbit coupling and without rVV10", "program": "The DFT code and BoltzTraP2 26.3.1"}, "notes": ["BoltzTraP2 interpolated the bands from 93 k-points that symmetry leaves distinct, and misses further points near the edges by about 1 meV.", "Each mass is that of one parabolic band with as many electrons and the same conductivity or Seebeck coefficient.", "The values without an axis are for grains of all orientations side by side.", "While one sign of carrier conducts, the coefficient depends on how the relaxation time changes with energy, and not on its length. The second set of values has scattering in proportion to the density of states, which in doped crystals missed measurements by more, nearly always falling short, and sometimes had the wrong sign.", "The highest power factor is sought among the dopings of 10¹⁷ to 10²¹ per cm³ that give the coefficient the carriers' own sign, and leave the Fermi level within 0.5 eV of the gap.", "Doping only moves the Fermi level in the static crystal's bands, which is crude at 10²¹ per cm³. Phonon drag and polarons are left out, and whether the crystal can be so doped or so heated isn't calculated.", "The remaining notes are on the crystal's structure and ground state.", "The gap in r²SCAN+rVV10 is typically 20 to 30% too narrow, by our tests."], "caution": "Some of these results are doubtful; see the notes after them.", "structure": {"cell": {"a": 5.795, "c": 11.774}, "sites": [["Mg", "2a", 0, 0, 0], ["Cd", "2b", 0, 0, 0.5], ["Zn", "4d", 0, 0.5, 0.25], ["Se", "8i", 0.2438, 0.2438, 0.1343]], "relaxed_in": "r²SCAN+rVV10", "starting_structure": "a calculated one from the Alexandria database"}, "values": {"net_doping_per_cm3": [1e+18, 1e+19, 1e+20, 1e+21], "seebeck_coefficient_microvolt_per_K": {"300 K": [-253, -93, -25, null], "600 K": [-343, -162, -50, null], "900 K": [-399, -210, -73, null]}, "seebeck_coefficient_with_scattering_by_density_of_states_microvolt_per_K": {"300 K": [-204, -59, -8, null], "600 K": [-289, -113, -17, null], "900 K": [-340, -154, -28, null]}, "seebeck_coefficient_by_axis_microvolt_per_K": {"a": {"300 K": [-253, -93, -25, null], "600 K": [-343, -162, -49, null], "900 K": [-399, -210, -73, null]}, "c": {"300 K": [-253, -93, -25, null], "600 K": [-343, -162, -50, null], "900 K": [-399, -210, -74, null]}}, "conductivity_over_relaxation_time_1e18_per_ohm_m_s": {"300 K": [0.18, 1.7, 12, null], "600 K": [0.17, 1.6, 12, null], "900 K": [0.16, 1.5, 12, null]}, "conductivity_over_relaxation_time_by_axis_1e18_per_ohm_m_s": {"a": {"300 K": [0.18, 1.7, 13, null], "600 K": [0.17, 1.6, 12, null], "900 K": [0.16, 1.5, 12, null]}, "c": {"300 K": [0.17, 1.6, 12, null], "600 K": [0.16, 1.6, 12, null], "900 K": [0.15, 1.5, 12, null]}}, "fermi_level_above_the_conduction_band_bottom_eV": {"300 K": [0.0, 0.1, 0.42, null], "600 K": [-0.07, 0.08, 0.42, null], "900 K": [-0.16, 0.04, 0.4, null]}, "conductivity_mass_in_electron_masses": {"300 K": [0.16, 0.17, 0.23, null], "600 K": [0.17, 0.18, 0.23, null], "900 K": [0.18, 0.19, 0.24, null]}, "seebeck_mass_in_electron_masses": {"300 K": [0.15, 0.15, 0.18, null], "600 K": [0.15, 0.16, 0.18, null], "900 K": [0.16, 0.16, 0.18, null]}, "highest_power_factor_over_relaxation_time_1e10_W_per_m_K2_s": {"300 K": 1.5, "600 K": 4.2, "900 K": 7.6}, "doping_at_that_power_factor_per_cm3": {"300 K": 5e+18, "600 K": 1e+19, "900 K": 3e+19}, "seebeck_coefficient_at_that_power_factor_microvolt_per_K": {"300 K": -136, "600 K": -136, "900 K": -138}, "gap_of_these_bands_eV": 1.84}, "ground_state": {"method": "r²SCAN+rVV10", "program": "dft", "energy_above_hull_meV_per_atom": 22, "magnetic_order": "none"}, "notes_on_the_results": {"notes": ["The bands have a gap of 1.84 eV, against a gap of 1.96 eV without spin–orbit coupling.", "Within 0.3 eV of their bottom, the conduction bands have minima at Γ (one valley).", "A null Seebeck coefficient at one doping is where the Fermi level would lie over 0.5 eV beyond the gap, which wasn't calculated."], "on_the_method": {"known_error": "In our only tests with gaps over 1 eV in r²SCAN, on three oxides and TiCoSb, whose gaps reach 2.2 eV, it fell short of all 14 measured coefficients, typically by a third."}}, "run_times": {"this_property": ["r²SCAN single point, 2 runs (8 atoms): 9 s (75 k-points) and 13 s (200 k-points) on 4 vCPUs (AMD EPYC).", "r²SCAN single point with band energies, 2 runs (8 atoms, 75 k-points): 9 s (bands at 3 k-points) and 21 s (bands at 49 k-points) on 4 vCPUs (AMD EPYC).", "r²SCAN+SOC single point with band energies, 3 runs (8 atoms, 75 k-points): from 11 s (bands at 20 k-points) to 26 s (bands at 58 k-points) on 16 vCPUs (AMD EPYC), summing to 57 s.", "r²SCAN+SOC single point with band energies (8 atoms, 75 k-points, bands at 12 k-points): 29 s on 4 vCPUs (AMD EPYC).", "BoltzTraP2, band interpolation and Boltzmann transport (8 atoms, 14 bands, 93 irreducible k-points): 11 s on 4 vCPUs (AMD EPYC).", "BoltzTraP2, band interpolation and search for valleys (8 atoms, 14 bands, 93 irreducible k-points): 9 s on 4 vCPUs (AMD EPYC).", "Together these used 22 vCPU-minutes."]}}